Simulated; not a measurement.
{"formula": "Hf2NiPt", "space_group": "Amm2", "property": "Bader charges", "method": {"name": "r²SCAN, with Bader's analysis of the density", "program": "our DFT code", "known_error": "In our tests on over 100 crystals, our DFT code's and VASP's mean charges of an element differed by 0.01 e in the median, and by about 0.3 e at most, in perchlorates, where our DFT code's match a calculation with all the electrons."}, "notes": ["Sites are numbered by element in the order of the structure's list, and are given only where an element's atoms differ by 0.05 e or more.", "A Bader charge is not an oxidation state: in a salt it's usually smaller, and in an alloy it also counts how the atoms share the space.", "Our own script averages the atoms' charges, and gives any maximum of the density on a bond between two like atoms of a non-metal or metalloid to those atoms.", "Electrons between the atoms, as in an electride, count as an atom's unless the density has a maximum there.", "The values leave out spin–orbit coupling."], "values": {"mean_charges_e": {"Hf": 1.67, "Ni": -1.29, "Pt": -2.06}, "charges_of_unlike_sites_e": {"Hf1": 1.7, "Hf2": 1.64}, "mean_basin_volumes_Å3": {"Hf": 13.8, "Ni": 18.1, "Pt": 24.1}}, "structure": {"cell": {"a": 4.154, "b": 3.333, "c": 10.085}, "sites": [["Hf", "2a", 0, 0, 0], ["Hf", "2b", 0.5, 0, 0.2848], ["Ni", "2a", 0, 0, 0.7363], ["Pt", "2b", 0.5, 0, 0.5602]], "relaxed_in": "r²SCAN", "starting_structure": "a calculated one from the Open Quantum Materials Database"}, "ground_state": {"method": "r²SCAN", "program": "our DFT code", "energy_above_hull_meV_per_atom": 20, "magnetic_order": "none"}, "notes_on_the_results": {"notes": ["The remaining notes are on the crystal's structure and ground state.", "Another structure of this formula, one from Alexandria in space group P2_1/m, lies 14 meV per atom below the crystal."]}, "run_times": {"this_property": ["Our DFT code, r²SCAN single point with Bader charges (4 atoms, 3,000 k-points): 55 s on 4 vCPUs (AMD EPYC)."]}}